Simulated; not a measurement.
{"formula": "Sr3In4Ge4", "space_group": "Immm", "property": "orbital make-up of the electronic states", "method": {"name": "r²SCAN, with Löwdin's projections of the states", "program": "our DFT code", "known_error": "In our tests on 61 crystals, our DFT code and VASP agreed within 0.05 eV on a centre and 1 point on a share nine times in ten, but another choice of orbitals often changes a share by 10 to 60% of itself, and typically moves a centre by 0.1 eV, or by 0.3 for an early metal's d and 0.7 for a metal's p."}, "notes": ["Our DFT code projects the states on free atoms' orbitals, made orthogonal by Löwdin's method, and our own script averages over energy, so counts and shares are approximate.", "A shell's centre is the mean energy of the middle 80% of its filled states, over all its element's atoms, and its marks are the means around their 10% and 90% points. Its count includes its share of the bonds, so a formally empty shell has one too.", "Energies are from the Fermi level, and states are counted down to −17 eV. A shell may have gaps between its marks, so its centre is a mean and needn't be a level. Weight in a distant band can pull a mark far out, and the centre too.", "Densities of states are of both spins, and are converged to about 5%, except beside narrow peaks and in dips. Those at the Fermi level are averaged over about 0.1 eV, so beside a steep edge they take in its tail.", "The rest of the states lies in shells that aren't named, such as most elements' outer s, or in no orbital, as between the atoms. Most metals' empty p shells aren't projected on, so their neighbours' counts and shares take in part of that weight.", "The empty d shell of Sr is projected on for the shares, and not for the counts.", "The d shell of Sr is wide enough to take in part of the neighbours' states, so its weight at the Fermi level can be too high.", "These states are calculated without spin–orbit coupling, which would split In 5p."], "structure": {"cell": {"a": 4.913, "b": 7.814, "c": 15.393}, "sites": [["Sr", "2a", 0, 0, 0], ["Sr", "4j", 0.5, 0, 0.38], ["In", "8l", 0, 0.2989, 0.3281], ["Ge", "4h", 0, 0.1715, 0.5], ["Ge", "4i", 0, 0, 0.2146]], "relaxed_in": "r²SCAN", "starting_structure": "a calculated one from the Alexandria database"}, "values": {"filled_shells": {"In 5s": {"electrons_per_atom": 1.3, "centre_eV": -5.28, "lower_mark_eV": -9.4, "upper_mark_eV": -0.9}, "In 5p": {"electrons_per_atom": 2.0, "centre_eV": -3.71, "lower_mark_eV": -9.2, "upper_mark_eV": -0.7}, "Ge 4s": {"electrons_per_atom": 1.6, "centre_eV": -8.14, "lower_mark_eV": -10.1, "upper_mark_eV": -2.5}, "Ge 4p": {"electrons_per_atom": 3.2, "centre_eV": -2.67, "lower_mark_eV": -6.2, "upper_mark_eV": -0.8}}, "states_at_the_fermi_level_per_eV_per_atom": 0.3, "mean_states_per_eV_per_atom_in_ranges_from_the_fermi_level": {"−1.5 to 0 eV": 0.41, "−0.3 to 0 eV": 0.33, "0 to 0.3 eV": 0.29, "0 to 1.5 eV": 0.45}, "shares_at_the_fermi_level_percent": {"In 5p": 27, "Ge 4p": 24, "Sr 4d": 18, "In 5s": 15, "Ge 4s": 10, "the rest": 6}, "states_at_the_fermi_level_per_eV_per_atom_of_its_element": {"Sr 4d": 0.2, "In 5s": 0.13, "In 5p": 0.22, "Ge 4s": 0.082, "Ge 4p": 0.2}}, "ground_state": {"method": "r²SCAN", "program": "our DFT code", "energy_above_hull_meV_per_atom": 101, "magnetic_order": "none"}, "notes_on_the_results": {"notes": ["Within 1.5 eV of the Fermi level the density of states, per eV and atom and averaged over about 0.1 eV, is highest (0.68) at +0.90 eV. Within 1.5 eV of the Fermi level it is lowest (0.28) at +0.25 eV."]}, "run_times": {"this_property": ["Our DFT code, r²SCAN single point with density of states, 2 runs (11 atoms, 8×8×8 k-mesh, 14×14×14 k-mesh for the density of states): 65 to 66 s each on 16 vCPUs (AMD EPYC).", "Of these, the runs added for the analysis of the shells (methods run: r²SCAN) used 17 vCPU-minutes.", "Of these, the runs added for the analysis of the Fermi level (methods run: r²SCAN) used 18 vCPU-minutes.", "A calculation may also rest on runs that weren't added for it."]}}